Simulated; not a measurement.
{"formula": "LuPO4", "space_group": "I4_1/amd", "property": "the elastic constants, and the bulk, shear and Young's moduli", "method": {"name": "small strains, starting from the crystal as relaxed in r²SCAN+rVV10", "program": "our DFT code", "run_in": "r²SCAN+rVV10", "as_run": ["Our DFT code strained the relaxed crystal, in r²SCAN+rVV10."], "in_general": "The cell is strained slightly along each independent direction, its atoms are relaxed, and the elastic constants are read from the stresses, in the ground state's own method and magnetic order. The moduli are Hill's means for a dense polycrystal at 0 K. They say how a perfect crystal gives at first, and nothing of when it yields or breaks. Our DFT code, VASP or ABINIT gives the forces and stresses, and our own scripts fit the constants to them. Outside our DFT code they also relax the atoms, and they correct VASP's stress for its cutoff."}, "notes": ["Our DFT code strained the relaxed crystal, in r²SCAN+rVV10."], "caution": "Some of these results are doubtful; see the notes after them.", "values": {"bulk_modulus_in_GPa": 169, "shear_modulus_in_GPa": 77, "Young's_modulus_in_GPa": 200}, "structure": {"origin_choice": 2, "cell": {"a": 6.769, "c": 5.947}, "sites": [["Lu", "4a", 0, 0.75, 0.125], ["P", "4b", 0, 0.25, 0.375], ["O", "16h", 0, 0.0727, 0.2129]], "relaxed_in": "r²SCAN+rVV10", "starting_structure": "a measured one from the Crystallography Open Database"}, "notes_on_the_results": {"notes": ["Elastic constants in GPa (atoms relaxed under strains of about 1%, x along a and y in the plane of a and b): C₁₁ = 321, C₁₂ = 35.2, C₁₃ = 110, C₃₃ = 403, C₄₄ = 88.4, C₆₆ = 23.2.", "A polycrystal, by Hill's mean: bulk modulus 169 GPa, shear modulus 76.9 GPa, Young's modulus 200 GPa, Poisson's ratio 0.30. The crystal is so anisotropic that the mean is only a rough guide, since Reuss's and Voigt's bounds put the shear modulus between 61.3 and 92.5 GPa."]}, "run_times": {"this_calculation": ["Our DFT code, r²SCAN+rVV10 relaxation in a fixed cell for the elastic constants, 4 runs (12 atoms, 5×5×5 k-mesh): from 14 s (4 steps) to 67 s (5 steps) on 4 vCPUs, summing to 2.6 min."]}}